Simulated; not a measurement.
{"formula": "Zr2TaRh3", "space_group": "Immm", "property": "electric field gradients and quadrupole couplings", "method": {"name": "r²SCAN", "program": "dft", "known_error": "In our tests on 74 crystals, 83 quadrupole couplings of various elements lay typically 10% from the measured ones, and within 25% four times in five, though small ones can be far off."}, "notes": ["The gradients are for atoms at rest. Vzz is the tensor's principal value of largest size. A coupling is the size of eQVzz/h, for the isotope's tabulated quadrupole moment Q (Stone, IAEA, INDC(NDS)-0833, 2021). A site's number counts its element's sites in the structure's order.", "Spin–orbit coupling is left out, which can move the gradients at and beside Ta. In our tests it moved some heavy elements' by next to nothing, and Bi's in Bi₂Se₃ by over half."], "caution": "Some of these results are doubtful; see the notes after them.", "structure": {"cell": {"a": 3.296, "b": 4.295, "c": 14.898}, "sites": [["Zr", "4i", 0, 0, 0.3243], ["Ta", "2b", 0, 0.5, 0.5], ["Rh", "2d", 0.5, 0, 0.5], ["Rh", "4i", 0, 0, 0.1379]], "relaxed_in": "r²SCAN", "starting_structure": "a calculated one from the Alexandria database"}, "values": {"sites": {"Zr": {"Vzz_1e21_V_per_m2": 2.86, "asymmetry": 0.04, "isotope": "91Zr", "quadrupole_coupling_size_MHz": 12.2, "highest_NQR_line_MHz": 3.66}, "Ta": {"Vzz_1e21_V_per_m2": 11.2, "asymmetry": 0.19, "Vzz_axis": "along b", "isotope": "181Ta", "quadrupole_coupling_size_MHz": 861, "highest_NQR_line_MHz": 184}, "Rh1": {"Vzz_1e21_V_per_m2": -7.88, "asymmetry": 0.63}, "Rh2": {"Vzz_1e21_V_per_m2": 8.0, "asymmetry": 0.11}}}, "ground_state": {"method": "r²SCAN", "program": "dft", "energy_above_hull_meV_per_atom": 12, "magnetic_order": "none"}, "notes_on_the_results": {"notes": ["By Löwdin's projections, Ta's d orbitals hold 3.85 electrons, and dxy + dx²−y² − (dxz + dyz)/2 − dz² is +0.10, with z along the axis of Vzz. These counts move charge from anions to cations, so they compare only between sites with like neighbours, and to about 0.03 electron. A positive imbalance makes Vzz more positive, but uneven p orbitals, which aren't counted, often outweigh it.", "At Zr, Rh1 and Rh2, a coarser mesh of k-points may change the gradient by up to a quarter, or by 0.04 × 10²¹ V/m² where it is small."]}, "run_times": {"this_property": ["r²SCAN single point with electric field gradients, 2 runs (6 atoms): 11 s (1,875 k-points) and 24 s (4,500 k-points) on 16 vCPUs (AMD EPYC).", "r²SCAN single point (6 atoms, 972 k-points): 26 s on 4 vCPUs (AMD EPYC).", "Together these used 11 vCPU-minutes."]}}